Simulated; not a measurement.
{"formula": "Tb3CuSnS7", "space_group": "P6_3", "property": "point defect", "of": {"defect": "Tb vacancy"}, "method": {"name": "r²SCAN supercell at one k-point, searched from several starting structures in PBEsol, corrected for its size, and set against HSE06's band edges", "program": "VASP 6.6.1, with our DFT code for the band edges and the permittivity, and pydefect 0.10.1 for the correction"}, "notes": ["Charges from +1 to −3 were calculated, in a supercell of 48 atoms whose images lie 9.8 Å apart. There, at one mean-value k-point, away from Γ, VASP relaxed 43 defect structures with PBEsol, and then, with r²SCAN, the best at each charge that the defect held. A relaxation stops, often at its first step in the second functional, once it is predicted to gain under 4 meV more in the first or 8 meV in the second, and that gain is counted. One that runs out of steps may have up to 50 meV left. The size correction (after Kumagai and Oba) uses a static permittivity of 14.5 to 15.6 by axis.", "At a charge of −1 or above, the vacancy's holes can bond the anions around it in many ways. So further starting structures brought those anions together, or moved one towards the empty site. The most promising new structures, if any, were also relaxed in r²SCAN, and count where it finds them clearly lower. A still lower one isn't ruled out.", "The remaining notes are on the crystal's structure and ground state.", "Tb is calculated as trivalent, with its 4f electrons held in the core, so their moment and levels are left out. Its PAW file is pslibrary's, regenerated with an added f projector that was set by agreement with VASP.", "r²SCAN puts Cu's and Ag's filled d levels too high, so such a compound's gap is typically 0.6 to 1.1 eV too narrow, and can close.", "The ground state's values with spin–orbit coupling are our DFT code's without it, plus the changes that VASP finds in r²SCAN, since our DFT code can't add it with our PAW files that hold 4f electrons in the core."], "caution": "Some of these results are doubtful; see the notes after them.", "structure": {"cell": {"a": 9.756, "c": 6.251}, "sites": [["Tb", "6c", 0.1522, 0.3601, 0], ["Cu", "2a", 0, 0, 0.1122], ["Sn", "2b", "1/3", "2/3", 0.4342], ["S", "2b", "1/3", "2/3", 0.815], ["S", "6c", 0.0829, 0.5615, 0.2555], ["S", "6c", 0.1152, 0.2604, 0.5802]], "relaxed_in": "r²SCAN", "starting_structure": "a calculated one from the Materials Project"}, "values": {"host_band_gap_eV": 2.56, "stable_charges": null, "transition_levels": [{"charges": "+1/-1", "above_valence_band_eV": null, "below_conduction_band_eV": null}, {"charges": "-1/-2", "above_valence_band_eV": null, "below_conduction_band_eV": null}, {"charges": "-2/-3", "above_valence_band_eV": 1.23, "below_conduction_band_eV": 1.33}], "formation_energy_with_fermi_level_at_valence_band_top_eV": {"+1": 2.52, "0": 3.63, "-1": null, "-2": 4.65, "-3": 5.88}, "formation_energy_with_fermi_level_in_mid_gap_eV": null, "growth_for_these_energies": {"favours_the_defect": "most", "chemical_potentials_from_elements_at_0_K_eV": {"Tb": -5.28}, "in_equilibrium_with": ["solid SnS₂ from the Materials Project", "solid Sn₂S₃ from the Materials Project", "solid Tb₂S₃ from the Materials Project"]}, "unpaired_electrons_outside_4f_shells": {"+1": 0, "-1": 0, "-2": 1, "-3": 0}, "capture_of_a_carrier": {"charge_before": -2, "captures": "electron", "zero_phonon_line_eV": 1.33, "relaxation_energy_eV": 0.4, "mean_phonon_energy_meV": 24, "huang_rhys_factor": 16.8, "classical_barrier_to_nonradiative_capture_eV": 0.54, "emission_peak_if_radiative_eV": 0.93, "emission_width_at_300_K_eV": 0.35}}, "ground_state": {"method": "r²SCAN", "program": "our DFT code", "energy_above_hull_meV_per_atom": 1, "magnetic_order_without_4f_moments": "none"}, "notes_on_the_results": {"notes": ["Aligned by the mean electrostatic potential, HSE06's valence-band top lies 0.52 eV below r²SCAN's, and its conduction-band bottom 0.17 eV above r²SCAN's, whose gap is 1.88 eV with the supercell's settings. These values leave out spin–orbit coupling, which hardly changes the ground state's gap. The 4f electrons of Tb are held in the core, so any band edge, level or trapping that they would bring is left out. Unless it is said below, a deep level stays put while those edges move, so its depth changes by that edge's shift.", "At a charge of −3, its 7 nearest S (at first 2.73 to 3.15 Å away) move by up to 0.4 Å outwards, and its nearest Cu (at first 3.13 Å away) moves about 0.1 Å inwards. At a charge of −2, with one unpaired electron and 59% of the atoms' spin on one Cu and one S, its 7 nearest S (at first 2.73 to 3.15 Å away) move by up to 0.4 Å outwards and 0.1 Å inwards, and its nearest Cu (at first 3.13 Å away) moves about 0.1 Å inwards. At a charge of +1, one S atom nearby moves 1.7 Å towards the site, and then has 2 S at 2.11 Å.", "These energies put the crystal 1 meV per atom above its competing phases of other formulas, which is within the functional's error, so it is taken as level with them, which narrows the chemical potentials' range or fixes them.", "At a charge of −2 the defect can capture an electron from the conduction-band bottom, which frees 1.33 eV. The atoms then move, by 3.3 amu^½ Å in mass-weighted distance, and give 0.40 eV to phonons, so the emission peaks at 0.93 eV. Of that relaxation, 0.14 eV is the correction for the cell's size, mostly for the ions' polarisation beyond it. The motion and its forces are only those within the cell. By the forces that set off that motion, the phonons' mean energy is 24 meV, and so the Huang–Rhys factor is 17. That makes the band 0.23 eV wide at half its height in the cold, and 0.35 eV at 300 K. The two states' parabolas cross 0.54 eV up, which is the classical barrier to capture without light. Any error in HSE06's gap passes into these energies. Stiff modes rule the phonons' mean energy, so the Huang–Rhys factor is a lower bound. The electron is taken from its band's edge, though by this method it first traps itself in this crystal, by perhaps 0.28 eV, which would lower the zero-phonon line by as much. In our tests in GaN, this method's emission peaks were 0.15 to 0.9 eV too low.", "The closed shell at a charge of −1 came out unstable beside a stable open one, from whose structure it wasn't started. So a lower form or spin of it may have been missed, and its energy and levels aren't settled. That charge may be the lowest in mid-gap, so the energy there isn't settled. With the Fermi level at the valence-band top, Sn on Tb's site and a distant vacancy of Sn together cost 0.7 eV less, so there this vacancy may turn into such a pair.", "These numbers aren't settled, and are only for information. The charges that came out stable are +1, −2 and −3. With the Fermi level at the valence-band top, the formation energy came out at 4.09 eV at a charge of −1. Counted from the valence-band top, the runs put the level (+1/−2) at 0.71 eV. In mid-gap the formation energy came out at 2.03 eV.", "With the Fermi level less than 0.60 eV below the conduction-band bottom its energy is below zero, so it would form until it had pushed the Fermi level back.", "The size correction reaches 1.7 eV, so the energy at a charge of −3 is less sure. Its structure at a charge of −1 isn't described here, and may differ by bonds that are broken or made. Only the nearest neighbours are listed, so longer bonds may be left out. HSE06 often makes so wide a gap too narrow, by a few tenths of an eV or, in the widest, by over 2 eV, so levels may lie further from one edge or both than is given, and one just inside the true gap may be missed. The edges' error also passes into the formation energies of charged states, and of those with a shallow or localised carrier."], "on_the_method": {"known_error": "This sort of defect wasn't checked systematically, but donors' levels deeper than 0.1 eV were 0.4 eV from measured ones on average, and anion vacancies' 0.6 eV; formation energies were 0.5 eV off for Schottky and Frenkel pairs, nearly all in halides, and a like calculation of neutral oxygen vacancies was 0.8 eV off."}}, "run_times": {"this_property": ["Our DFT code, r²SCAN single point (24 atoms, 36 k-points): 23 s on 4 vCPUs (AMD EPYC).", "Our DFT code, HSE06 single point with band energies (24 atoms, 36 k-points, bands at 1 k-point): 4.8 min on 16 vCPUs (AMD EPYC).", "Our DFT code, r²SCAN single point with band energies (24 atoms, 45 k-points, bands at 4 k-points): 35 s on 4 vCPUs (AMD EPYC).", "Our DFT code, r²SCAN DFPT Γ-point phonons, permittivity and Born charges with their ground state (24 atoms, 45 k-points, 288-point k-mesh for the field's response in a reduced basis): 32 min on 16 vCPUs (AMD EPYC).", "pydefect, finite-size charge corrections, 49 runs: 2 to 3 s each on 4 vCPUs (Intel Xeon), summing to 1.7 min.", "Its runs, timed or not, include those on the perfect crystal, and any on an element, but not those behind its hull of competing phases."]}}